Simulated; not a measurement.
{"formula": "RuGe", "space_group": "P2_13", "property": "relaxed structure and ground state", "method": {"name": "r²SCAN-L", "program": "VASP 6.6.1", "in_general": "The crystal is relaxed with density functional theory in VASP, a plane-wave PAW code, using r²SCAN-L, a meta-GGA functional that takes the density's Laplacian in place of the orbitals' kinetic energy, with spin. DFT starts from a learned potential's guess (PET-MAD or PET-OMat) where that lies near the starting structure, and from the starting structure too where the guess goes far. A few collinear magnetic orders are tried wherever a moment survives, and the relaxation keeps the starting symmetry unless such an order lowers it. All this is at 0 K, for perfectly ordered crystals, without zero-point energy, spin–orbit coupling, a Hubbard U or long-range dispersion forces. VASP gives the energies, forces and stresses, and our own optimiser moves the atoms and the cell, with the stress corrected for the finite cutoff. With moments it converges badly in VASP at these settings. In our tests on 16 small magnets a tenth of its runs failed, and only four crystals had a result after four or more hours on 16 CPUs. Four elements that it doesn't take here converged in it to energies that seem too low by over 0.1 eV per atom, and a compound could do the same.", "caveats": ["In our tests this functional took one or more elements, which it isn't run on, to energies that seem too low by over 0.1 eV per atom. A compound could do the same."]}, "structure": {"cell": {"a": 4.885}, "sites": [["Ru", "4a", 0.3733, 0.3733, 0.3733], ["Ge", "4a", 0.6642, 0.6642, 0.6642]], "relaxed_in": "r²SCAN-L", "starting_structure": "a calculated one from the Materials Project", "before_relaxation": {"space_group": "P2_13", "cell": {"a": 4.857}, "sites": [["Ru", "4a", 0.3725, 0.3725, 0.3725], ["Ge", "4a", 0.664, 0.664, 0.664]]}}, "values": {"volume_Å3_per_atom": 14.57, "density_g_per_cm3": 9.9, "formation_energy_eV_per_atom": -0.212, "band_gap_eV": 0.14, "least_direct_gap_eV": 0.24, "magnetic_order": "none"}, "notes_on_the_results": {"notes": ["Relaxed RuGe: space group P2_13, 8 atoms in the primitive cell, 14.57 Å³ per atom, 9.90 g/cm³", "Neighbours: Ru has 7 Ge (1 at 2.46, 3 at 2.49 and 3 at 2.82 Å) and 6 Ru at 2.99 Å. Ge has 7 Ru (1 at 2.46, 3 at 2.49 and 3 at 2.82 Å). The shortest Ge–Ge distance is 3.04 Å.", "Formation energy: −0.212 eV per atom, from hcp Ru (space group P6_3/mmc) and Ge (space group Fd-3m).", "Magnetism: no moments survive from a start with parallel spins.", "Band gap (r²SCAN-L): 0.14 eV, indirect, from a point near k = (0.21, 0, 0) to a point near k = (0.25, 0.25, 0). The least direct gap is 0.24 eV, at a point near k = (0.28, 0.16, 0). Here k is in the reciprocal axes of the conventional cell."]}, "run_times": {"this_calculation": ["VASP, r²SCAN-L single point, 3 runs (8 atoms): from 2.8 min (256 k-points) to 3.5 min (54 k-points, spin-polarised, light settings) on 4 vCPUs (AMD EPYC), summing to 9.8 min.", "The learned potential PET-OMat, finite-difference Hessian to precondition DFT's relaxation (8 atoms): 9 s on 4 vCPUs (AMD EPYC).", "VASP, r²SCAN-L relaxation (8 atoms, 5×5×5 k-mesh, 3 steps): 2.8 min on 16 vCPUs (AMD EPYC).", "VASP, r²SCAN-L single point with band energies (8 atoms, 250 k-points, bands at 115 k-points): 4.3 min on 16 vCPUs (AMD EPYC).", "Together these used 2.5 vCPU-hours."]}}